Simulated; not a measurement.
{"formula": "Y2Ni2In3", "space_group": "C2/m", "property": "orbital make-up of the electronic states", "method": {"name": "r²SCAN, with Löwdin's projections of the states", "program": "our DFT code", "known_error": "In our tests on 61 crystals, our DFT code and VASP agreed within 0.05 eV on a centre and 1 point on a share nine times in ten, but another choice of orbitals often changes a share by 10 to 60% of itself, and typically moves a centre by 0.1 eV, or by 0.3 for an early metal's d and 0.7 for a metal's p."}, "notes": ["Our DFT code projects the states on free atoms' orbitals, made orthogonal by Löwdin's method, and our own script averages over energy, so counts and shares are approximate.", "A shell's centre is the mean energy of the middle 80% of its filled states, over all its element's atoms, and its marks are the means around their 10% and 90% points. Its count includes its share of the bonds, so a formally empty shell has one too.", "Energies are from the Fermi level, and states are counted down to −12 eV, or −17 for Y 4d, In 5s and In 5p. A shell may have gaps between its marks, so its centre is a mean and needn't be a level. Weight in a distant band can pull a mark far out, and the centre too.", "Densities of states are of both spins, and are converged to about 5%, except beside narrow peaks and in dips. Those at the Fermi level are averaged over about 0.1 eV, so beside a steep edge they take in its tail.", "The rest of the states lies in shells that aren't named, such as most elements' outer s, or in no orbital, as between the atoms. Most metals' empty p shells aren't projected on, so their neighbours' counts and shares take in part of that weight.", "The d shell of Y is wide enough to take in part of the neighbours' states, so its weight in the filled states and at the Fermi level can be too high.", "These states are calculated without spin–orbit coupling, which would split In 5p."], "values": {"filled_shells": {"Y 4d": {"electrons_per_atom": 2.1, "centre_eV": -2.01, "lower_mark_eV": -5.7, "upper_mark_eV": -0.2}, "Ni 3d": {"electrons_per_atom": 8.9, "centre_eV": -1.75, "lower_mark_eV": -2.6, "upper_mark_eV": -1.0}, "In 5s": {"electrons_per_atom": 1.1, "centre_eV": -6.12, "lower_mark_eV": -8.5, "upper_mark_eV": -2.2}, "In 5p": {"electrons_per_atom": 2.4, "centre_eV": -2.9, "lower_mark_eV": -6.6, "upper_mark_eV": -0.5}}, "states_at_the_fermi_level_per_eV_per_atom": 0.8, "mean_states_per_eV_per_atom_in_ranges_from_the_fermi_level": {"−1.5 to 0 eV": 0.88, "−0.3 to 0 eV": 0.78, "0 to 0.3 eV": 0.67, "0 to 1.5 eV": 0.56}, "shares_at_the_fermi_level_percent": {"Y 4d": 39, "In 5p": 27, "Ni 3d": 24, "In 5s": 2, "the rest": 8}, "states_at_the_fermi_level_per_eV_per_atom_of_its_element": {"Y 4d": 1.09, "Ni 3d": 0.67, "In 5s": 0.044, "In 5p": 0.5}}, "structure": {"cell": {"a": 10.252, "b": 4.245, "c": 7.266, "beta": 114.4}, "sites": [["Y", "4i", 0.3536, 0, 0.2065], ["Ni", "4i", 0.3579, 0, 0.7976], ["In", "2a", 0, 0, 0], ["In", "4i", 0.1319, 0, 0.448]], "relaxed_in": "r²SCAN", "starting_structure": "a calculated one from the Alexandria database"}, "ground_state": {"method": "r²SCAN", "program": "our DFT code", "energy_above_hull_meV_per_atom": 64, "magnetic_order": "none"}, "notes_on_the_results": {"notes": ["Within 1.5 eV of the Fermi level the density of states, per eV and atom and averaged over about 0.1 eV, is highest (2.06) at the lower end of that range. Within 1.5 eV of the Fermi level it is lowest (0.37) at +0.60 eV."]}, "run_times": {"this_property": ["Our DFT code, r²SCAN single point with density of states (7 atoms, 486 k-points, 2,890-point k-mesh for the density of states): 37 s on 16 vCPUs (AMD EPYC)."]}}